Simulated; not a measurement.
{"formula": "C15H13AgN8O3", "space_group": "P-1", "property": "relaxed structure and formation energy", "method": {"name": "r²SCAN+rVV10", "program": "dft", "known_error": "On molecular and organic crystals with hydrogen in our tests, none with a Hubbard U, it put 14 formation energies 0.1 eV per atom below their measured enthalpies, and made volumes 5% too small, on average. Its competing phases and elements may have used any of our builds. Put on one zero, their energies agreed within 0.13 meV per atom in nine of ten, but about one magnetic run in fifty ended in another state."}, "notes": ["The hull is built from a list of measured and predicted phases of these elements, in the same method. Most of those were relaxed by a learned potential and then loosely by DFT, which in a few left the potential's cell as it was.", "In our tests the cohesive energies of 22 transition metals missed by 0.4 eV per atom on average, and a compound carries its elements' errors in proportion.", "The formation energy leaves out zero-point energy, which matters with so much hydrogen.", "An organic compound can lie far above the hull and still keep, since its bonds change only over high barriers.", "The groups are judged by their atoms' distances, and leave out bonds to metals.", "A label such as C1 counts that element's sites, in the structure's order.", "The formation energy is relative to fcc Ag, graphite, O₂ molecules, N₂ molecules and H₂ molecules.", "Our list of phases has no other structure of this formula, so none was compared.", "r²SCAN+rVV10 puts Cu's and Ag's filled d levels too high, so such a compound's gap is typically 0.6 to 1.1 eV too narrow, and can close."], "values": {"formation_energy_eV_per_atom": 0.02, "energy_above_hull_meV_per_atom": 380, "cohesive_energy_eV_per_atom": 4.88, "band_gap_eV": 2.68, "gap_is_direct": false, "least_direct_gap_eV": 2.7, "density_g_per_cm3": 1.86, "volume_Å3_per_atom": 10.29, "magnetic_order": "none", "covalent_groups_of_non_metals_per_formula_unit": {"C13H10N6": 1, "C2H3N": 1, "NO3": 1}, "dimensions_of_bonding": 1, "is_polar": false, "nearest_neighbours_Å": {"C–H": 1.08, "C–N": 1.15, "O–N": 1.25, "N–N": 1.3, "Ag–N": 2.22}, "neighbours": {"Ag": "3 N (1 at 2.22, 1 at 2.23 and 1 at 2.30 Å) and 2 O at 2.56 and 2.79 Å", "C1, C5, C11 and C14": "1 N at 1.37 Å and 2 C at 1.39 to 1.40 Å", "C2": "1 N at 1.15 Å and 1 C at 1.44 Å (N–C–C 179°)", "C3": "2 H at 1.09 Å (112° apart) and 2 N at 1.45 Å (N–C–N 110°)", "C4, C6, C7, C9, C10, C12, C13 and C15": "1 H at 1.08 Å and 2 C at 1.38 to 1.41 Å (C–C–C 115 to 123°)", "C8": "3 H at 1.09 Å and 1 C at 1.44 Å", "O1 and O3": "1 N at 1.25 to 1.26 Å and 1 Ag at 2.56 to 2.79 Å (N–O–Ag 91 to 102°)", "O2": "1 N at 1.25 Å", "N1 and N7": "1 N at 1.30 Å, 1 C at 1.37 Å (N–N–C 109 to 110°) and 1 Ag at 2.23 to 2.30 Å", "N2 and N8": "2 N at 1.30 to 1.35 Å (108 to 109° apart)", "N3": "1 C at 1.15 Å and 1 Ag at 2.22 Å (C–N–Ag 176°)", "N4 and N6": "1 N at 1.35 Å and 2 C at 1.37 to 1.45 Å", "N5": "3 O (2 at 1.25 and 1 at 1.26 Å)", "H1, H2, H3, H4, H5, H6, H7, H8, H9, H10, H11, H12 and H13": "1 C at 1.08 to 1.09 Å"}, "lowest_mixture_of_other_formulas": [{"formula": "NH4CH2O2N", "space_group": "Ibam", "share_of_atoms": 0.412, "formation_energy_eV_per_atom": -0.731, "structure_is_from": "the Materials Project"}, {"formula": "C", "share_of_atoms": 0.287}, {"formula": "C3H6N6", "space_group": "P2_1/c", "share_of_atoms": 0.25, "formation_energy_eV_per_atom": -0.23}, {"formula": "N2", "space_group": "P4_2/mnm", "share_of_atoms": 0.025, "formation_energy_eV_per_atom": -0.047, "structure_is_from": "the Materials Project"}, {"formula": "Ag", "share_of_atoms": 0.025}], "energy_above_that_mixture_meV_per_atom": 380}, "structure": {"cell": {"a": 8.977, "b": 9.051, "c": 11.795, "alpha": 90.5, "beta": 107.34, "gamma": 114.48}, "sites": [["Ag", "2i", 0.1291, 0.4117, 0.1634], ["C", "2i", 0.1221, 0.6365, 0.6725], ["C", "2i", 0.1653, 0.7915, 0.1061], ["C", "2i", 0.1624, 0.2631, 0.6283], ["C", "2i", 0.1686, 0.8036, 0.6683], ["C", "2i", 0.1909, 0.5529, 0.6187], ["C", "2i", 0.2293, 0.1821, 0.9015], ["C", "2i", 0.284, 0.8803, 0.6083], ["C", "2i", 0.2975, 0.8779, 0.2193], ["C", "2i", 0.3052, 0.1875, 0.023], ["C", "2i", 0.3103, 0.6302, 0.5598], ["C", "2i", 0.3433, 0.2645, 0.8403], ["C", "2i", 0.3538, 0.7951, 0.5557], ["C", "2i", 0.401, 0.6493, 0.9801], ["C", "2i", 0.4766, 0.6526, 0.1028], ["C", "2i", 0.4864, 0.2698, 0.0811], ["O", "2i", 0.127, 0.1424, 0.2283], ["O", "2i", 0.2038, 0.0745, 0.4054], ["O", "2i", 0.2588, 0.3289, 0.3865], ["N", "2i", 0.0159, 0.5273, 0.7266], ["N", "2i", 0.0156, 0.3855, 0.7098], ["N", "2i", 0.0606, 0.7244, 0.0146], ["N", "2i", 0.1177, 0.3966, 0.6434], ["N", "2i", 0.1981, 0.1828, 0.3409], ["N", "2i", 0.3205, 0.2894, 0.7235], ["N", "2i", 0.4045, 0.582, 0.1878], ["N", "2i", 0.4741, 0.3842, 0.7094], ["H", "2i", 0.0552, 0.149, 0.6313], ["H", "2i", 0.0906, 0.1172, 0.857], ["H", "2i", 0.1182, 0.8686, 0.7124], ["H", "2i", 0.1869, 0.2611, 0.5433], ["H", "2i", 0.2232, 0.1289, 0.076], ["H", "2i", 0.2527, 0.9462, 0.2669], ["H", "2i", 0.2616, 0.5856, 0.9367], ["H", "2i", 0.3238, 0.7895, 0.2742], ["H", "2i", 0.322, 1.009, 0.6002], ["H", "2i", 0.3664, 0.5663, 0.521], ["H", "2i", 0.4156, 0.9619, 0.2033], ["H", "2i", 0.4473, 0.8614, 0.5121], ["H", "2i", 0.4629, 0.7301, 0.8231]], "relaxed_in": "r²SCAN+rVV10", "before_relaxation": {"source": "a measured one from the Crystallography Open Database", "space_group": "P-1", "cell": {"a": 9.212, "b": 9.307, "c": 11.849, "alpha": 92.28, "beta": 105.92, "gamma": 115.69}, "sites": [["Ag", "2i", 0.132, 0.4071, 0.1771], ["C", "2i", 0.1321, 0.6403, 0.6676], ["C", "2i", 0.1589, 0.7902, 0.098], ["C", "2i", 0.1706, 0.2738, 0.6328], ["C", "2i", 0.1752, 0.8017, 0.6573], ["C", "2i", 0.2022, 0.5576, 0.6193], ["C", "2i", 0.2377, 0.1958, 0.9023], ["C", "2i", 0.2886, 0.8726, 0.597], ["C", "2i", 0.2912, 0.878, 0.2113], ["C", "2i", 0.3132, 0.1981, 0.0202], ["C", "2i", 0.3197, 0.6297, 0.5591], ["C", "2i", 0.3498, 0.2764, 0.8404], ["C", "2i", 0.3596, 0.7876, 0.5496], ["C", "2i", 0.3995, 0.6463, 0.9865], ["C", "2i", 0.4745, 0.6462, 0.1065], ["C", "2i", 0.491, 0.2749, 0.0744], ["O", "2i", 0.1187, 0.1316, 0.2258], ["O", "2i", 0.1853, 0.0688, 0.3997], ["O", "2i", 0.246, 0.3165, 0.382], ["N", "2i", 0.0262, 0.5371, 0.7232], ["N", "2i", 0.0283, 0.3986, 0.7121], ["N", "2i", 0.0576, 0.7231, 0.0094], ["N", "2i", 0.1323, 0.4071, 0.6481], ["N", "2i", 0.1846, 0.1722, 0.3365], ["N", "2i", 0.3257, 0.3023, 0.7255], ["N", "2i", 0.4029, 0.5778, 0.1917], ["N", "2i", 0.4768, 0.3922, 0.7085], ["H", "2i", 0.075, 0.1716, 0.6364], ["H", "2i", 0.1176, 0.1431, 0.8654], ["H", "2i", 0.1285, 0.8594, 0.6903], ["H", "2i", 0.1846, 0.2626, 0.5535], ["H", "2i", 0.2429, 0.146, 0.0667], ["H", "2i", 0.2552, 0.9417, 0.2545], ["H", "2i", 0.2795, 0.5946, 0.9495], ["H", "2i", 0.3111, 0.8008, 0.2592], ["H", "2i", 0.32, 0.9817, 0.5871], ["H", "2i", 0.3683, 0.5731, 0.5272], ["H", "2i", 0.3965, 0.9509, 0.1969], ["H", "2i", 0.4384, 0.8421, 0.5094], ["H", "2i", 0.4633, 0.728, 0.8439]]}}, "measured": ["Measured at 163 K: a = 9.212 Å, b = 9.307 Å, c = 11.849 Å, α = 92.28°, β = 105.92° and γ = 115.69° (Richardson and Steel, Dalton Transactions, 2003; COD 7012030). The relaxed volume is 4.9% smaller. In the measured cell, the relaxed fractional coordinates put every atom but H within 0.18 Å of its measured place, and every H within 0.33 Å. A measured place of H is often rough, above all where it was found with X-rays, which hardly see H and put it too near the atom that it is bonded to. One C atom's nearest N in the measured crystal lies at 1.13 Å, and in the relaxed one those two lie 1.15 Å apart. Either the calculation or the measurement may be at fault, since published coordinates are often much less sure than the cell."], "notes_on_the_results": {"notes": ["DFT reaches this structure both by itself and after a learned potential has taken the relaxation's first steps. No distortion of lower symmetry was looked for, except any that an order of spins or orbitals brings, so the crystal may be unstable against one.", "The strongest bonds, judged by their lengths, form chains, and the shortest contact between those is O–H at 2.15 Å. Between atoms other than H it is C–O at 3.07 Å.", "No moments survive from a start with parallel spins.", "The band gap is indirect, from the zone-boundary point k = (0.5, 0, 0) to the zone-boundary point k = (0.5, −0.5, 0). The least direct gap lies at the zone-boundary point k = (0.5, −0.5, 0). Here k is in the reciprocal axes of the conventional cell."]}, "run_times": {"relaxation_and_ground_state": ["The learned potential PET-MAD, first guess at the structure, which DFT may not use (80 atoms): 51 s on 4 vCPUs (AMD EPYC).", "r²SCAN+rVV10 single point, 2 runs (80 atoms, 12 k-points, spin-polarised): 20 to 21 s each on 16 vCPUs (AMD EPYC).", "r²SCAN+rVV10 relaxation, 4 runs (80 atoms): from 16 s (18 k-points, 2 steps) to 64 s (12 k-points, 17 steps) on 16 vCPUs (AMD EPYC), summing to 2.9 min.", "r²SCAN+rVV10 single point with band energies, 3 runs (80 atoms, 18 k-points): from 28 s (bands at 30 k-points) to 38 s (bands at 70 k-points) on 16 vCPUs (AMD EPYC), summing to 1.7 min.", "Together these used 88 vCPU-minutes."]}}